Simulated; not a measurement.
{"formula": "NaCaBiO3", "space_group": "C2/c", "property": "effective masses", "method": {"name": "r²SCAN without spin–orbit coupling or phonons, as the bare bands' conductivity masses, averaged over each edge's carriers at 300 K", "program": "The DFT code and BoltzTraP2 26.3.1", "known_error": "Without spin–orbit coupling, masses in compounds of Tl, Pb, Bi, Po or At can be far off, and in our tests on two lead chalcogenides were about four times the measured ones or more."}, "notes": ["A carrier's mass is the harmonic mean over directions.", "The distance to the next band is the least at one k-point, among the states within 0.1 eV of the edge.", "Spin–orbit coupling on its heavy atoms can change the masses markedly.", "Coordinates of k are in the reciprocal axes of the conventional cell.", "The remaining notes are on the crystal's structure and ground state.", "With spin–orbit coupling a gap in r²SCAN is usually too narrow, so it needn't be nearer the real one than the gap without."], "structure": {"cell": {"a": 6.004, "b": 10.223, "c": 5.993, "beta": 110.71}, "sites": [["Na", "4e", 0, 0.5792, 0.25], ["Ca", "4e", 0, 0.2552, 0.25], ["Bi", "4e", 0, 0.9126, 0.25], ["O", "4c", 0.25, 0.25, 0], ["O", "8f", 0.2348, 0.0901, 0.5008]], "relaxed_in": "r²SCAN", "starting_structure": "a calculated one, made by putting other elements into a structure from the Materials Project or the Crystallography Open Database and relaxing it with the learned potential PET-OMat"}, "values": {"electron_mass_mₑ": 0.92, "electron_masses_by_direction_mₑ": {"normal to the ab plane": 0.52, "along b": 0.9, "along a": 4.8}, "electron_density_of_states_mass_mₑ": 1.2, "effective_density_of_conduction_states_at_300_K_per_cm3": 3.5e+19, "conduction_bottom_at": "zone-boundary point k = (0, 1, 0)", "distance_to_the_next_conduction_band_eV": 0.5, "hole_mass_mₑ": 1.6, "hole_masses_by_direction_mₑ": {"at 3° from [101]": 0.97, "along b": 1.4, "at 3° from [10−1]": 5.8}, "hole_density_of_states_mass_mₑ": 3.0, "effective_density_of_valence_states_at_300_K_per_cm3": 1.3e+20, "valence_top_at": "Γ", "distance_to_the_next_valence_band_eV": 0.89}, "ground_state": {"method": "r²SCAN", "program": "dft", "energy_above_hull_meV_per_atom": 39, "magnetic_order": "none"}, "notes_on_the_results": {"notes": ["The valence band comes within 0.02 eV of its top at the zone-boundary point k = (0, 1, 0) too.", "The remaining notes are on the crystal's structure and ground state.", "Without spin–orbit coupling, a wide gap in r²SCAN of an oxide of Bi is typically within about 10% of the measured edge of absorption."]}, "run_times": {"this_property": ["r²SCAN single point with band energies (12 atoms, 63 k-points, bands at 86 k-points): 40 s on 4 vCPUs (Intel Xeon).", "r²SCAN single point with band energies, 4 runs (12 atoms, 63 k-points): from 9 s (bands at 320 k-points) to 19 s (bands at 288 k-points) on 16 vCPUs, summing to 61 s.", "BoltzTraP2, band interpolation and Boltzmann transport (12 atoms, 3 bands, 599 irreducible k-points): 6 s on 4 vCPUs (Intel Xeon).", "Together these used 19 vCPU-minutes."]}}